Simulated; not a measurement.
{"formula": "K2ZrAs2", "space_group": "Ibam", "property": "spin–orbit splittings at the band edges", "method": {"name": "r²SCAN with spin–orbit coupling", "program": "dft", "known_error": "In our tests on 11 semiconductors with no atom heavier than tellurium, r²SCAN's split-off energies were typically 5% under the measured ones (in Carrier and Wei, arXiv:cond-mat/0403409), while its gaps are usually too narrow, and its spin splittings have had only one test against measurement (Sakano et al., arXiv:1205.3005)."}, "notes": ["The bands, and so the gap, were made self-consistent with spin–orbit coupling, with no atom moved.", "The crystal has an inversion, which with time reversal keeps every level twofold, so no band's spins are split.", "Coordinates of k are in the reciprocal axes of the conventional cell."], "caution": "The crystal's structure or ground state is in some doubt; see the notes after the results.", "structure": {"cell": {"a": 7.387, "b": 13.291, "c": 6.859}, "sites": [["K", "8j", 0.1402, 0.3474, 0], ["Zr", "4a", 0, 0, 0.25], ["As", "8j", 0.1943, 0.1011, 0]], "relaxed_in": "r²SCAN+rVV10", "starting_structure": "a guess, made by putting other elements into another crystal's structure, and relaxing or resizing it with learned potentials"}, "values": {"r²SCAN_gap_without_the_coupling_eV": 0.96, "r²SCAN_gap_with_the_coupling_eV": 0.95, "valence_top_at": "near k = (0.33, 1, 0)", "conduction_bottom_at": "zone-boundary point k = (0, 1, 0)", "valence_spin_splitting_meV": 0, "valence_spin_splitting_coefficient_α_eV_Å": 0, "conduction_spin_splitting_meV": 0, "conduction_spin_splitting_coefficient_α_eV_Å": 0}, "ground_state": {"method": "r²SCAN+rVV10", "program": "dft", "energy_above_hull_meV_per_atom": 41, "magnetic_order": "none"}, "notes_on_the_results": {"notes": ["Without the coupling, the conduction edge at the zone-boundary point k = (0, 1, 0) has three levels within 243 meV. With it, the second pair of levels there lies 117 meV higher than the first, and the third 244 meV higher. The closest fit to one threefold level has a split-off energy of 24 meV. That doesn't count as a value, since unrelated levels can fit so small an energy by chance.", "Without the coupling, the valence edge isn't a threefold level that lies clear of the other bands, so it gets no split-off energy.", "The remaining notes are on the crystal's structure and ground state.", "At its size, the gap in r²SCAN+rVV10 is typically 20 to 40% too narrow, by our tests, and can be under half the real one."]}, "run_times": {"this_property": ["r²SCAN single point, 2 runs (10 atoms): 12 s (32 k-points) and 22 s (135 k-points) on 4 vCPUs (Intel Xeon).", "r²SCAN single point with band energies (10 atoms, 72 k-points, bands at 82 k-points): 10 s on 16 vCPUs (Intel Xeon).", "r²SCAN single point with band energies, 2 runs (10 atoms, 72 k-points): 18 s (bands at 10 k-points) and 20 s (bands at 19 k-points) on 4 vCPUs (Intel Xeon).", "r²SCAN+SOC single point with band energies (10 atoms, 48 k-points, with a search for the band edges over many further k-points): 20 s on 16 vCPUs (Intel Xeon).", "Together these used 13 vCPU-minutes."]}}